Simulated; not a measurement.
{"material": "amorphous SiO₂/largely crystalline HfO₂ with an oxide layer of Ti, at 10.9×10¹⁴ cations/cm²", "family": "thinner and thicker dipole layers between amorphous silica and largely crystalline hafnia", "design": {"dopant": "Ti", "codopant": null, "share": 50, "cations": 12}, "added_cations_1e14_per_cm2": {"Ti": 10.88}, "method": "Learned potentials made this structure. NEP89 quenched the two films, and PET-MAD relaxed them, and then, with every mass set to 25 u, melted the middle of the stack at 5000 K, held it at 3200 K for 4.5 ps, cooled it to 1400 K in 9 ps and then to 100 K, and relaxed it. r²SCAN at 500 eV (PAW, Γ point, dipole correction) then relaxed it for up to 12 steps, towards 0.12 eV/Å. Atoms tagged 0 stayed where the potentials put them, and those tagged 2 moved as one body. The undoped stacks' and crystalline oxides' values were calculated beforehand in the DFT code, with the same PAW files. A threshold shift is the vacuum step of a blank, which is the same stack with a layer of HfO₂, less this stack's. The blank's layer has as many cations as this one. What HSE06 adds to the blank is taken from a blank with eight. No cell was tested for whether bonds still join the silica to the hafnia.", "check_against_measurements": "At this dose the method failed its check. With La, Al and Y, mean shifts from the blank were 0.37 V off, where predicting no shift gives 0.29, though the three came out in the measured order. From the stack with no layer, which wasn't the check's zero, they were 0.20 V off. The measured values were interpolated or scaled from other doses, and the other elements and quantities are unchecked at this one. Measured with Ti alone, in other stacks: about +0.25 V for 1 nm of its oxide (Maeng et al., Applied Physics Letters 96, 082905, 2010).", "limits": "There is no silicon channel, gate metal or fixed charge, and the layer was put at the interface by hand. The potentials have no explicit long-range electrostatics. PET-MAD's energies favour large dipoles more than r²SCAN's do, so it probably exaggerates differences between layers. The slab's free faces can set its gap. The melt's height is fixed by an assumed volume for each oxide, which the added thickness mostly repeats.", "note": "This is one small glass. Its step scatters from glass to glass by 0.6 to 1.2 V, depending on the layer, so only the mean of many is a prediction. A state's shares are as the DFT code divides it among the atoms, and another division would give other shares.", "zero_of_the_shifts": "The blank only adds HfO₂ to HfO₂, which should shift nothing, yet its vacuum step lies 0.41 ± 0.05 V from that of the stack with no layer, for an unknown cause. So the zero of these shifts is unsure by about that much, and those from the blank were mostly more negative than the measured ones. This layer's mean shift is negative from the blank and positive from the stack with no layer, so the calculation doesn't show which way it moves a threshold.", "threshold_shift_of_all_cells_V": {"mean": -0.198, "standard_error": 0.073, "cells": 126, "mean_from_the_stack_with_no_layer": 0.211}, "r2SCAN": {"vacuum_step_hafnia_less_silica_eV": -1.768, "slab_gap_eV": 3.303, "highest_filled_state_shares": {"O": 0.94, "Si": 0.03, "Hf": 0.03, "Ti": 0.01}, "lowest_empty_state_shares": {"O": 0.21, "Si": 0.01, "Hf": 0.04, "Ti": 0.73}, "threshold_shift_V": 0.112, "largest_force_left_eV_per_angstrom": 0.114, "dopants": {"Ti": {"effective_coordination_number": 4.22, "oxygen_bond_angstrom": 1.867, "share_of_its_oxygens_on_Si": 0.33, "share_of_its_oxygens_on_Hf": 0.44}}, "Si_O_Si_bridges": 42, "oxygens_on_one_Si": 13, "O_O_bonds": 0}, "structure_from_the_learned_potentials": {"cell_angstrom": [10.5, 10.5, 30.0], "elements": "O Si O O Si O O O O O O O Si Si O O Si Si O O Si O O O O O O Si Si O Si Si O Si Si Si O Si O O O Si Si O O O O O Si Si O O Si Si O O O O O O Si O O O O Si O O O O Si O O O O Hf O O Hf O O O O O O O Hf O O O O O O Hf O O O O Hf O O O Hf Hf O O Hf Hf O O O O O O O O Hf O Hf O Hf Hf O Hf O Hf O Hf O Hf Hf O Hf O O Hf O Hf Hf O O Hf O Hf O O O Ti Ti O O Ti O O O O Ti Ti O Ti Ti O Ti O O O Ti O O O O O O Ti O Ti O O O Ti", "tags": "111010100010011100000100100111111011000101011111000100100001010010110010122222112211112221212122112212111122211111121222122221212111212122211211111111111111111111111111111111111111", "positions_angstrom": [[1.943, 3.407, 9.838], [0.605, 7.915, 10.821], [0.245, 1.42, 10.13], [10.174, 3.996, 5.24], [3.373, 4.899, 12.259], [6.128, 1.006, 5.717], [5.651, 1.13, 10.208], [4.032, 7.667, 8.341], [0.287, 7.834, 7.555], [8.171, 8.088, 7.905], [3.032, 1.298, 10.745], [9.475, 1.37, 5.631], [5.433, 10.312, 6.612], [3.365, 4.132, 9.56], [9.912, 8.474, 9.869], [6.913, 9.32, 11.437], [9.619, 8.668, 8.305], [2.504, 10.096, 6.873], [2.319, 4.42, 5.618], [2.261, 8.677, 6.071], [0.765, 8.012, 6.011], [7.238, 7.046, 10.087], [1.303, 0.606, 6.5], [10.314, 9.224, 5.4], [8.755, 7.834, 12.432], [5.412, 8.695, 6.294], [7.575, 3.194, 5.541], [0.393, 5.722, 12.843], [4.5, 2.027, 11.102], [3.401, 5.355, 10.684], [7.365, 7.762, 11.561], [9.324, 2.25, 10.214], [9.78, 4.664, 13.286], [4.936, 7.294, 7.037], [6.305, 5.232, 17.032], [1.604, 2.087, 10.741], [6.409, 2.52, 7.844], [6.594, 1.3, 8.905], [6.242, 6.45, 7.484], [9.761, 3.802, 9.815], [8.523, 5.543, 8.463], [10.01, 8.456, 13.252], [10.264, 0.127, 6.284], [8.14, 1.458, 9.417], [4.645, 3.267, 10.016], [5.834, 5.309, 15.426], [6.362, 6.952, 12.536], [5.07, 9.364, 16.413], [9.132, 2.937, 5.948], [0.816, 5.0, 5.872], [6.099, 10.469, 8.095], [2.01, 7.86, 10.068], [6.217, 2.586, 6.218], [9.75, 4.507, 8.337], [0.261, 6.413, 11.37], [9.269, 3.171, 7.552], [0.504, 5.069, 7.47], [4.152, 6.164, 6.16], [0.719, 6.55, 5.307], [4.199, 9.172, 10.538], [3.755, 4.588, 6.391], [3.841, 3.282, 12.387], [2.544, 9.824, 8.465], [3.454, 4.271, 7.954], [0.605, 8.895, 12.124], [7.463, 6.754, 8.477], [4.41, 5.547, 13.309], [8.802, 2.363, 11.746], [3.888, 0.28, 6.471], [4.923, 3.544, 5.892], [3.232, 8.652, 9.369], [9.679, 10.195, 7.747], [0.0, 4.024, 16.92], [2.62, 2.462, 22.74], [10.394, 2.454, 22.935], [4.024, 7.703, 23.231], [2.652, 0.705, 24.691], [7.904, 0.706, 24.692], [7.766, 2.328, 20.649], [3.764, 7.692, 21.119], [10.388, 5.95, 22.94], [7.898, 4.205, 24.706], [1.225, 0.574, 20.893], [6.664, 9.076, 18.738], [8.792, 2.307, 18.937], [5.989, 2.993, 20.141], [9.271, 4.201, 23.231], [2.648, 4.202, 24.701], [0.213, 0.699, 24.75], [8.74, 1.892, 14.606], [2.611, 5.948, 22.743], [8.806, 6.222, 18.948], [7.861, 5.948, 22.745], [7.788, 6.086, 20.688], [7.871, 2.464, 22.745], [10.395, 9.449, 22.932], [9.09, 0.697, 21.041], [1.367, 7.964, 20.276], [1.362, 2.453, 24.323], [7.901, 7.701, 24.696], [3.786, 2.399, 19.215], [5.459, 7.708, 24.76], [3.648, 9.666, 14.979], [10.362, 0.864, 19.264], [5.074, 4.229, 17.641], [8.701, 4.216, 20.937], [4.024, 4.205, 23.23], [6.613, 2.456, 24.328], [5.14, 9.453, 22.939], [7.846, 10.047, 16.297], [0.309, 7.085, 13.944], [3.365, 4.223, 20.992], [9.11, 7.681, 21.096], [0.689, 5.576, 19.564], [3.789, 0.73, 21.114], [0.209, 7.702, 24.755], [9.554, 4.23, 18.552], [5.464, 0.705, 24.753], [9.276, 7.699, 23.228], [5.457, 4.205, 24.759], [5.193, 7.555, 19.43], [4.03, 0.706, 23.227], [2.649, 7.701, 24.698], [6.608, 5.954, 24.331], [5.145, 2.457, 22.938], [7.891, 9.371, 20.473], [5.137, 5.956, 22.944], [2.561, 9.548, 20.575], [2.618, 9.452, 22.742], [2.361, 6.11, 20.558], [10.372, 7.498, 18.998], [9.492, 9.409, 19.148], [1.361, 9.449, 24.323], [1.848, 5.532, 15.745], [7.87, 9.452, 22.743], [2.337, 2.316, 20.614], [0.207, 4.2, 24.757], [9.281, 0.701, 23.225], [6.611, 9.453, 24.325], [1.758, 0.129, 18.548], [6.577, 7.799, 20.88], [1.357, 5.949, 24.327], [6.698, 7.723, 15.145], [5.093, 0.711, 19.411], [2.846, 0.416, 13.603], [6.852, 3.716, 13.3], [3.514, 0.844, 16.198], [1.713, 0.631, 16.767], [9.192, 0.404, 15.554], [6.069, 6.793, 17.616], [5.062, 1.158, 12.427], [6.615, 8.718, 16.759], [5.625, 1.392, 17.68], [4.896, 8.975, 13.403], [6.645, 0.523, 20.627], [1.27, 2.435, 12.291], [1.606, 7.229, 15.635], [5.412, 7.156, 14.055], [1.892, 5.128, 12.894], [4.441, 2.397, 16.783], [2.414, 2.099, 13.695], [5.966, 5.54, 20.028], [4.739, 4.198, 19.51], [0.692, 2.78, 19.604], [0.684, 7.495, 17.22], [3.361, 7.633, 15.018], [8.58, 3.184, 13.319], [10.281, 0.803, 17.06], [7.701, 4.556, 17.45], [1.154, 2.038, 15.091], [5.671, 2.615, 15.447], [9.756, 9.57, 14.351], [3.684, 6.04, 19.116], [5.291, 3.894, 14.267], [1.773, 9.541, 15.846], [5.26, 9.944, 11.803], [2.406, 2.743, 17.279], [3.348, 3.355, 14.902], [4.123, 9.397, 19.259], [1.577, 3.651, 16.041]]}, "structure_after_r2SCAN": {"cell_angstrom": [10.5, 10.5, 30.0], "elements": "O Si O O Si O O O O O O O Si Si O O Si Si O O Si O O O O O O Si Si O Si Si O Si Si Si O Si O O O Si Si O O O O O Si Si O O Si Si O O O O O O Si O O O O Si O O O O Si O O O O Hf O O Hf O O O O O O O Hf O O O O O O Hf O O O O Hf O O O Hf Hf O O Hf Hf O O O O O O O O Hf O Hf O Hf Hf O Hf O Hf O Hf O Hf Hf O Hf O O Hf O Hf Hf O O Hf O Hf O O O Ti Ti O O Ti O O O O Ti Ti O Ti Ti O Ti O O O Ti O O O O O O Ti O Ti O O O Ti", "tags": "111010100010011100000100100111111011000101011111000100100001010010110010122222112211112221212122112212111122211111121222122221212111212122211211111111111111111111111111111111111111", "positions_angstrom": [[1.908, 3.327, 9.74], [0.56, 7.884, 10.799], [0.212, 1.353, 10.026], [10.174, 3.996, 5.24], [3.18, 4.835, 12.2], [6.128, 1.006, 5.717], [5.66, 1.145, 10.218], [4.032, 7.667, 8.341], [0.287, 7.834, 7.555], [8.171, 8.088, 7.905], [3.006, 1.246, 10.675], [9.475, 1.37, 5.631], [5.433, 10.312, 6.612], [3.316, 4.097, 9.532], [9.887, 8.492, 9.87], [6.8, 9.264, 11.485], [9.619, 8.668, 8.305], [2.504, 10.096, 6.873], [2.319, 4.42, 5.618], [2.261, 8.677, 6.071], [0.765, 8.012, 6.011], [7.168, 7.031, 10.062], [1.303, 0.606, 6.5], [10.314, 9.224, 5.4], [8.644, 7.732, 12.373], [5.412, 8.695, 6.294], [7.575, 3.194, 5.541], [0.218, 5.649, 12.741], [4.457, 1.985, 11.061], [3.249, 5.316, 10.644], [7.241, 7.702, 11.542], [9.318, 2.212, 10.155], [9.586, 4.607, 13.169], [4.936, 7.294, 7.037], [6.017, 5.096, 16.844], [1.57, 2.011, 10.632], [6.409, 2.52, 7.844], [6.594, 1.3, 8.905], [6.242, 6.45, 7.484], [9.753, 3.776, 9.811], [8.523, 5.543, 8.463], [9.872, 8.374, 13.197], [10.264, 0.127, 6.284], [8.141, 1.422, 9.365], [4.602, 3.264, 10.026], [5.615, 5.208, 15.235], [6.243, 6.837, 12.473], [4.815, 9.189, 16.255], [9.132, 2.937, 5.948], [0.816, 5.0, 5.872], [6.099, 10.469, 8.095], [1.972, 7.844, 10.059], [6.217, 2.586, 6.218], [9.75, 4.507, 8.337], [0.168, 6.368, 11.28], [9.269, 3.171, 7.552], [0.504, 5.069, 7.47], [4.152, 6.164, 6.16], [0.719, 6.55, 5.307], [4.152, 9.144, 10.538], [3.755, 4.588, 6.391], [3.716, 3.236, 12.343], [2.544, 9.824, 8.465], [3.454, 4.271, 7.954], [0.528, 8.818, 12.136], [7.463, 6.754, 8.477], [4.207, 5.49, 13.237], [8.755, 2.277, 11.679], [3.888, 0.28, 6.471], [4.923, 3.544, 5.892], [3.2, 8.63, 9.355], [9.679, 10.195, 7.747], [-0.326, 3.838, 16.694], [2.207, 2.316, 22.493], [9.981, 2.308, 22.687], [3.611, 7.557, 22.983], [2.239, 0.559, 24.444], [7.49, 0.56, 24.444], [7.399, 2.188, 20.398], [3.392, 7.546, 20.871], [9.975, 5.804, 22.692], [7.485, 4.059, 24.458], [0.844, 0.44, 20.684], [6.342, 8.952, 18.53], [8.453, 2.148, 18.706], [5.634, 2.853, 19.904], [8.858, 4.055, 22.983], [2.235, 4.056, 24.453], [-0.2, 0.553, 24.502], [8.496, 1.863, 14.48], [2.198, 5.802, 22.496], [8.456, 6.075, 18.716], [7.448, 5.802, 22.497], [7.42, 5.932, 20.433], [7.457, 2.318, 22.497], [9.981, 9.303, 22.684], [8.713, 0.556, 20.81], [1.002, 7.818, 20.056], [0.948, 2.307, 24.075], [7.487, 7.555, 24.448], [3.448, 2.274, 18.987], [5.046, 7.562, 24.513], [3.391, 9.492, 14.84], [10.003, 0.717, 19.058], [4.756, 4.105, 17.42], [8.339, 4.067, 20.706], [3.611, 4.059, 22.982], [6.199, 2.31, 24.08], [4.727, 9.307, 22.691], [7.534, 10.024, 16.121], [0.131, 6.979, 13.869], [2.984, 4.082, 20.755], [8.734, 7.529, 20.856], [0.331, 5.43, 19.331], [3.413, 0.583, 20.863], [-0.204, 7.556, 24.508], [9.239, 4.075, 18.334], [5.051, 0.559, 24.505], [8.863, 7.553, 22.98], [5.044, 4.059, 24.512], [4.824, 7.413, 19.191], [3.616, 0.56, 22.979], [2.235, 7.555, 24.45], [6.195, 5.808, 24.083], [4.732, 2.311, 22.69], [7.524, 9.23, 20.243], [4.724, 5.81, 22.696], [2.186, 9.414, 20.308], [2.205, 9.306, 22.494], [2.001, 5.97, 20.309], [10.004, 7.36, 18.798], [9.137, 9.273, 18.926], [0.947, 9.303, 24.075], [1.601, 5.373, 15.636], [7.457, 9.306, 22.496], [1.98, 2.169, 20.364], [-0.207, 4.054, 24.509], [8.868, 0.555, 22.978], [6.197, 9.307, 24.077], [1.469, -0.001, 18.393], [6.211, 7.645, 20.628], [0.943, 5.803, 24.079], [6.609, 7.583, 15.049], [4.739, 0.575, 19.174], [2.671, 0.218, 13.404], [6.651, 3.651, 13.094], [3.237, 0.708, 15.995], [1.44, 0.494, 16.595], [8.907, 0.343, 15.395], [5.765, 6.639, 17.443], [4.968, 1.147, 12.427], [6.39, 8.614, 16.589], [5.312, 1.27, 17.465], [4.754, 8.844, 13.365], [6.278, 0.385, 20.386], [1.186, 2.367, 12.167], [1.386, 7.075, 15.537], [5.285, 7.019, 13.983], [1.699, 5.017, 12.828], [4.148, 2.291, 16.552], [2.259, 1.918, 13.577], [5.586, 5.385, 19.822], [4.37, 4.061, 19.28], [0.341, 2.645, 19.37], [0.378, 7.377, 17.057], [3.116, 7.475, 14.922], [8.384, 3.135, 13.185], [10.014, 0.676, 16.879], [7.387, 4.383, 17.265], [0.916, 1.868, 14.889], [5.455, 2.527, 15.274], [9.536, 9.496, 14.263], [3.312, 5.901, 18.859], [5.088, 3.764, 14.058], [1.508, 9.401, 15.703], [5.15, 9.898, 11.843], [2.081, 2.583, 17.096], [3.12, 3.209, 14.798], [3.781, 9.252, 19.016], [1.278, 3.501, 15.855]]}, "run_times": ["melt and quench of 2 cells with the learned potential PET-MAD, 64 runs (180 atoms): 2,387 to 5,662 s each on 4 vCPUs (AMD EPYC, Intel Xeon).", "r²SCAN relaxation, 128 runs (180 atoms): 97 to 650 s each on 16 vCPUs (AMD EPYC, Intel Xeon).", "HSE06 single point, 4 runs (180 atoms): 464 to 600 s each on 16 vCPUs (AMD EPYC)."]}